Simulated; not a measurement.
{"formula": "PbHfS3", "space_group": "Pnma", "property": "electronic permittivity and Born charges", "method": {"name": "HSE06 perturbation theory, with the ions held, on the structure from r²SCAN", "program": "dft", "known_error": "In our tests of HSE06 on 19 crystals without moments, the electronic permittivity was typically 2% from the measured one, and at worst 35% too low."}, "notes": ["The indices and the reflectance, at normal incidence, hold well below the gap and above the vibrations, and the polarisability is by Clausius and Mossotti's relation. A single permittivity is a mean over directions, and the single index and the reflectance follow from the mean electronic permittivity. The principal indices are listed lowest first, and the birefringence is their spread.", "Tensors have x along a and y in the plane of a and b, and a Born tensor is that of the atom at its site's listed position, with a row for each direction of the field. An element's sites are numbered in the structure's order.", "The structure's stability wasn't tested in HSE06.", "The values leave out spin–orbit coupling."], "caution": "Some of these results are doubtful; see the notes after them.", "values": {"electronic_permittivity": 7.15, "refractive_index": 2.67, "principal_refractive_indices": [2.558, 2.662, 2.798], "birefringence": 0.24, "reflectance_below_the_gap": 0.208, "electronic_polarisability_Å3_per_formula_unit": 19.5, "electronic_permittivity_tensor": [[7.08, 0, 0], [0, 7.83, 0], [0, 0, 6.54]], "born_charges_e": [{"site": "Pb", "mean": 3.22, "tensor": [[3.22, 0, -0.3], [0, 3.08, 0], [-0.6, 0, 3.35]]}, {"site": "Hf", "mean": 4.77, "tensor": [[4.62, 0, 1.25], [0, 6.43, 0], [1.19, 0, 3.27]]}, {"site": "S1", "mean": -2.78, "tensor": [[-2.57, 0, -0.39], [0, -3.11, 0], [-0.63, 0, -2.66]]}, {"site": "S2", "mean": -2.72, "tensor": [[-2.55, 0, -0.57], [0, -3.78, 0], [0.13, 0, -1.83]]}, {"site": "S3", "mean": -2.49, "tensor": [[-2.71, 0, -0.59], [0, -2.62, 0], [-0.33, 0, -2.14]]}]}, "structure": {"cell": {"a": 9.181, "b": 3.765, "c": 14.055}, "sites": [["Pb", "4c", 0.0249, 0.25, 0.1734], ["Hf", "4c", 0.1644, 0.25, 0.5492], ["S", "4c", 0.0107, 0.25, 0.3961], ["S", "4c", 0.1725, 0.25, 0.9911], ["S", "4c", 0.2696, 0.25, 0.7131]], "relaxed_in": "r²SCAN", "starting_structure": "a measured one from the Crystallography Open Database"}, "ground_state": {"method": "r²SCAN", "program": "dft", "energy_above_hull_meV_per_atom": 0, "magnetic_order": "none"}, "notes_on_the_results": {"notes": ["Those differ slightly, which adds to the error of any difference between the runs, and can by itself fail a check.", "The field's first k-mesh was too coarse, so HSE06's response is from a finer one.", "The remaining notes are on the crystal's structure and ground state.", "Spin–orbit coupling narrows the gap in r²SCAN little, if at all. In our tests on such compounds of Pb, Bi or Po, that gap was typically 20 to 30% narrower than HSE06's, which may itself be too wide."]}, "run_times": {"this_property": ["HSE06 single point (20 atoms, 12 k-points): 21 s on 16 vCPUs (AMD EPYC).", "HSE06 DFPT permittivity and Born charges with their ground state, 2 runs (20 atoms): 20 min (12 k-points) and 48 min (32 k-points) on 32 vCPUs (AMD EPYC).", "r²SCAN DFPT permittivity and Born charges with their ground state (20 atoms, 12 k-points): 2.1 min on 16 vCPUs (AMD EPYC).", "r²SCAN DFPT permittivity and Born charges with their ground state (20 atoms, 36 k-points, further k-points of its own for the field's response): 51 s on 16 vCPUs (AMD EPYC).", "Together these used 37 vCPU-hours."]}}